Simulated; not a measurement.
{"formula": "ZrTi2Ni2Pd2As4", "space_group": "Pm", "property": "relaxed structure and formation energy", "method": {"name": "r²SCAN", "program": "dft", "known_error": "On compounds other than oxides and halides in our tests, it missed measured formation enthalpies by 0.06 eV per atom and volumes by 1.6% on average. Its competing phases and elements may have used one too. Put on one zero, their energies agreed within 0.13 meV per atom in nine of ten, but about one magnetic run in fifty ended in another state."}, "notes": ["A learned potential took the relaxation's first steps, and DFT finished it. No distortion of lower symmetry was looked for, except any that an order of spins or orbitals brings, so the crystal may be unstable against one.", "The hull is built from a list of measured and predicted phases of these elements, in the same method. Most of those were relaxed by a learned potential and then loosely by DFT, which in a few left the potential's cell as it was.", "In our tests the cohesive energies of 22 transition metals missed by 0.4 eV per atom on average, and a compound carries its elements' errors in proportion.", "The states at the Fermi level are averaged over about 0.1 eV.", "A label such as Ti1 counts that element's sites, in the structure's order.", "The formation energy is relative to ω-Zr (lower in r²SCAN than its usual form), ω-Ti (lower in r²SCAN than its usual form), ferromagnetic fcc Ni, fcc Pd (ferromagnetic in r²SCAN, unlike the real metal; the moments lower that metal by about 10 meV per Pd atom) and black As (not its usual form).", "Our list of phases has no other structure of this formula, so none was compared."], "values": {"formation_energy_eV_per_atom": -0.801, "energy_above_hull_meV_per_atom": 16, "cohesive_energy_eV_per_atom": 4.81, "band_gap_eV": 0.0, "states_at_fermi_level_per_eV_per_atom": 0.15, "unenhanced_sommerfeld_coefficient_mJ_per_K2_per_mol_of_atoms": 0.36, "density_g_per_cm3": 7.62, "volume_Å3_per_atom": 16.17, "magnetic_order": "none", "dimensions_of_bonding": 3, "is_polar": true, "nearest_neighbours_Å": {"Ni–As": 2.33, "Pd–As": 2.49, "Ti–As": 2.49, "Zr–As": 2.71}, "neighbours": {"Zr": "5 As (2 at 2.71, 1 at 2.82 and 2 at 2.87 Å), 2 Ni at 2.82 and 3.06 Å, 4 Pd at 2.89 Å and 2 Ti at 3.42 Å [1 more As at 3.84 Å]", "Ti1": "5 As (1 at 2.63, 2 at 2.65 and 2 at 2.68 Å), 2 Pd at 2.82 and 3.12 Å, 4 Ni (2 at 2.86 and 2 at 2.94 Å), 2 Ti at 3.21 and 3.33 Å and 2 Zr at 3.42 Å", "Ti2": "5 As (1 at 2.49, 2 at 2.60 and 2 at 2.65 Å), 4 Ni (2 at 2.82 and 2 at 3.02 Å), 2 Pd at 2.92 and 3.16 Å and 2 Ti at 3.21 and 3.33 Å [1 more As at 3.47 Å]", "Ni1": "4 As (2 at 2.34, 1 at 2.36 and 1 at 2.54 Å), 4 Ti (2 at 2.82 and 2 at 2.94 Å), 2 Pd at 2.85 Å and 1 Zr at 3.06 Å [NiAs₄ tetrahedron, angles 93 to 116°]", "Ni2": "4 As (1 at 2.33, 2 at 2.41 and 1 at 2.54 Å), 2 Pd at 2.70 Å, 1 Zr at 2.82 Å and 4 Ti (2 at 2.86 and 2 at 3.02 Å)", "Pd1": "4 As (2 at 2.51, 1 at 2.56 and 1 at 2.63 Å), 2 Ni at 2.70 Å, 2 Ti at 2.82 and 3.16 Å and 2 Zr at 2.89 Å [PdAs₄ tetrahedron, angles 98 to 118°]", "Pd2": "4 As (1 at 2.49, 1 at 2.51 and 2 at 2.54 Å), 2 Ni at 2.85 Å, 2 Zr at 2.89 Å and 2 Ti at 2.92 and 3.12 Å", "As1": "2 Ni at 2.36 and 2.54 Å, 2 Pd at 2.51 Å and 4 Ti (2 at 2.60 and 2 at 2.68 Å)", "As2": "2 Ni at 2.33 and 2.54 Å, 2 Pd at 2.54 Å, 4 Ti at 2.65 Å and 1 Zr at 2.82 Å", "As3 and As4": "2 Ni at 2.34 to 2.41 Å, 2 Pd at 2.49 to 2.63 Å, 1 Ti at 2.49 to 2.63 Å and 2 Zr at 2.71 to 2.87 Å"}, "shortest_distances_of_other_pairs_Å": {"Zr–Zr": 3.79, "Ni–Ni": 3.79, "Pd–Pd": 3.79}, "lowest_mixture_of_other_formulas": [{"formula": "Ti3Ni4As4", "space_group": "Pm", "share_of_atoms": 0.333, "formation_energy_eV_per_atom": -0.76, "structure_is_from": "OQMD"}, {"formula": "Zr3Pd4As4", "space_group": "Pm", "share_of_atoms": 0.333, "formation_energy_eV_per_atom": -0.934, "structure_is_from": "OQMD"}, {"formula": "Ti3Ni2Pd2As4", "space_group": "Pm", "share_of_atoms": 0.333, "formation_energy_eV_per_atom": -0.757, "structure_is_from": "OQMD"}], "energy_above_that_mixture_meV_per_atom": 16}, "structure": {"cell": {"a": 6.324, "b": 3.785, "c": 7.435, "beta": 91.25}, "sites": [["Zr", "1a", 0, 0, 0], ["Ti", "1b", 0.0734, 0.5, 0.3795], ["Ti", "1b", 0.5664, 0.5, 0.4919], ["Ni", "1a", 0.3916, 0, 0.2499], ["Ni", "1a", 0.9053, 0, 0.6272], ["Pd", "1b", 0.1763, 0.5, 0.7498], ["Pd", "1b", 0.6845, 0.5, 0.1147], ["As", "1a", 0.2956, 0, 0.5545], ["As", "1a", 0.7842, 0, 0.3284], ["As", "1b", 0.2924, 0.5, 0.0823], ["As", "1b", 0.764, 0.5, 0.7852]], "relaxed_in": "r²SCAN", "before_relaxation": {"source": "a calculated one from the Open Quantum Materials Database", "space_group": "Pm", "cell": {"a": 6.324, "b": 3.808, "c": 7.479, "beta": 90.98}, "sites": [["Zr", "1a", 0, 0, 0], ["Ti", "1b", 0.0747, 0.5, 0.3764], ["Ti", "1b", 0.5666, 0.5, 0.4913], ["Ni", "1a", 0.3906, 0, 0.2467], ["Ni", "1a", 0.9006, 0, 0.6281], ["Pd", "1b", 0.1772, 0.5, 0.7469], ["Pd", "1b", 0.6847, 0.5, 0.1168], ["As", "1a", 0.2951, 0, 0.5523], ["As", "1a", 0.7852, 0, 0.3287], ["As", "1b", 0.2933, 0.5, 0.0777], ["As", "1b", 0.7594, 0.5, 0.7865]]}}, "notes_on_the_results": {"notes": ["Through its 5 As, Zr shares edges with 2 Zr, 2 Ti, 2 Ni and 4 Pd, and corners with 4 Ti, 6 Ni and 2 Pd. Through its 5 As, Ti1 shares edges with 2 Zr, 4 Ti, 4 Ni and 2 Pd, and corners with 4 Ti (Ti–As–Ti 140 to 144°), 2 Ni and 6 Pd. Through its 5 As, Ti2 shares edges with 4 Ti, 4 Ni and 2 Pd, and corners with 4 Zr, 4 Ti (Ti–As–Ti 140 to 144°), 2 Ni and 6 Pd. Through its 4 As, each Ni shares edges with 1 Zr, 4 Ti and 2 Pd, and corners with 3 Zr, 2 Ti, 4 Ni (Ni–As–Ni 104 to 121°) and 4 Pd. Through its 4 As, Pd1 shares edges with 2 Zr, 2 Ti and 2 Ni, and corners with 6 Ti, 4 Ni and 4 Pd (Pd–As–Pd 98 to 111°). Through its 4 As, Pd2 shares edges with 2 Zr, 2 Ti and 2 Ni, and corners with 2 Zr, 6 Ti, 4 Ni and 4 Pd (Pd–As–Pd 96 to 111°).", "No lower state came from starting with parallel spins.", "It has no gap, as the valence and conduction bands overlap, by at least 0.30 eV."]}, "run_times": {"relaxation_and_ground_state": ["The learned potential PET-OMat, first guess at the structure, which DFT may not use (11 atoms): 12 s on 4 vCPUs (AMD EPYC).", "r²SCAN single point, 2 runs (11 atoms): 25 s (192 k-points, light settings) and 37 s (54 k-points, spin-polarised) on 4 vCPUs (AMD EPYC).", "r²SCAN single point, 3 runs (11 atoms): from 17 s (192 k-points, spin-polarised, light settings) to 30 s (480 k-points) on 16 vCPUs (AMD EPYC), summing to 66 s.", "r²SCAN relaxation (11 atoms, 210 k-points, 5 steps): 14 s on 16 vCPUs (AMD EPYC).", "r²SCAN single point with band energies, 2 runs (11 atoms, 240 k-points): 34 s (bands at 371 k-points) and 92 s (bands at 1,147 k-points) on 16 vCPUs (AMD EPYC).", "r²SCAN single point with band energies, 2 runs (11 atoms, 240 k-points): 35 s (bands at 20 k-points) and 44 s (bands at 10 k-points) on 4 vCPUs (AMD EPYC).", "Together these used 65 vCPU-minutes."]}}